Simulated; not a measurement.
{"formula": "NiRh3", "space_group": "I4/mmm", "property": "magnetic ground state among collinear orders", "method": {"name": "r²SCAN", "program": "dft", "known_error": "On metals of V to Ni other than oxides and halides in our tests, it told rightly whether a magnet has a net moment or is an antiferromagnet in 82 of 96, made strong magnets' net moments 14% too large on average, and gave moments to 13 of 22 that have no magnetic order. Its competing phases and elements may have used any of our builds. Put on one zero, their energies agreed within 0.13 meV per atom in nine of ten, but about one magnetic run in fifty ended in another state."}, "notes": ["The moments are spins alone, and a site's is that within a sphere whose radius is about 0.4 of its atom's shortest bond.", "A label such as Rh1 counts that element's sites, in the structure's order.", "Moments that are too large can reverse the polarisation's sign, as they do in iron.", "In our tests r²SCAN made most magnetic metals' net moments too large, a few by over half. A weak moment can be several times too large, and even a large one may not be real."], "caution": "Some of these results are doubtful; see the notes after them.", "structure": {"cell": {"a": 3.737, "c": 7.485}, "sites": [["Ni", "2a", 0, 0, 0], ["Rh", "2b", 0, 0, 0.5], ["Rh", "4d", 0, 0.5, 0.25]], "relaxed_in": "r²SCAN", "starting_structure": "a calculated one from the Open Quantum Materials Database"}, "values": {"magnetic_order": "ferromagnetic", "kind_of_order_is_decided_in_this_method": true, "net_moment_μB_per_formula_unit": 1.76, "magnetisation_T": 0.39, "site_moments_μB": {"Ni": 0.95, "Rh1": 0.27, "Rh2": 0.32}, "spin_polarisation_at_fermi_level_percent": -33, "list_of_orders": [{"order": "parallel spins", "energy_meV_per_magnetic_atom": 0}, {"order": "spins opposed in none of the Ni–Rh1 pairs at 2.64 Å, 1/4 of the Rh2–Rh2 pairs at 2.64 Å, 1/4 of the Ni–Ni pairs at 3.74 Å and half at 7.48 Å (0.3 μB on only 5/6 of the Rh)", "energy_meV_per_magnetic_atom": 39}, {"order": "spins opposed in 1/4 of the Ni–Rh1 pairs at 2.64 Å, none of the Rh2–Rh2 pairs at 2.64 Å, half of the Ni–Ni pairs at 3.74 Å and 2/3 at 7.48 Å (0.2 μB on only 2/3 of the Rh)", "energy_meV_per_magnetic_atom": 56}]}, "ground_state": {"method": "r²SCAN", "program": "dft", "energy_above_hull_meV_per_atom": 16}, "notes_on_the_results": {"notes": ["By their coarse meshes of k-points, the list's energies can be several meV off.", "The polarisation is averaged over about 0.1 eV, and is negative since it favours the minority spin.", "This is the lowest state found from nine collinear starts. The list's distances and energies, per Ni, are from rougher runs with fewer k-points, on the structure relaxed from parallel spins. With the two compared states relaxed and with the full k-points, the best other state of short period (spins opposed in half of the Ni–Ni pairs at 3.74 Å and 1/3 at 7.48 Å) lies 66 meV per Ni higher. An order that turns over less often, as with two layers up and two down, or unevenly, as with one spin in four, lies closer to parallel spins, at +39 meV per Ni in the rougher runs, but isn't counted as the best other state. At least one more order whose period is longer than the shortest in its direction lies closer too, and isn't counted either. The list leaves out further states, from +65 up."]}}